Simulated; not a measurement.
{"formula": "SrZnF4", "space_group": "P2_1/c", "property": "orbital make-up of the electronic states", "method": {"name": "r²SCAN, with Löwdin's projections of the states", "program": "our DFT code", "known_error": "In our tests on 61 crystals, our DFT code and VASP agreed within 0.05 eV on a centre and 1 point on a share nine times in ten, but another choice of orbitals often changes a share by 10 to 60% of itself, and typically moves a centre by 0.1 eV, or by 0.3 for an early metal's d and 0.7 for a metal's p."}, "notes": ["Our DFT code projects the states on free atoms' orbitals, made orthogonal by Löwdin's method, and our own script averages over energy, so counts and shares are approximate.", "A shell's centre is the mean energy of the middle 80% of its filled states, over all its element's atoms, and its marks are the means around their 10% and 90% points. Its count includes its share of the bonds, so a formally empty shell has one too.", "What a shell has below the lowest energy that is counted, as in the 2s bands of N, O and F, is left out, so its count can be short.", "In our tests against measurement (in arXiv:1505.05245 and arXiv:2007.11150), r²SCAN put the d states of Zn and Cd 1.6 to 3.2 eV too high.", "Energies are from the valence-band top, and states are counted down to −12 eV, or −17 for Zn 3d. A shell may have gaps between its marks, so its centre is a mean and needn't be a level. Weight in a distant band can pull a mark far out, and the centre too.", "The shares of the highest filled and the lowest empty state are means over any states that are degenerate with them. Those within 0.3 eV can differ, since a flatter band nearby can outweigh that state.", "The empty d shell of Sr is projected on for the shares, and not for the counts.", "The d shell of Sr is wide enough to take in part of the neighbours' states, so its weight in the filled states can be too high.", "The remaining notes are on the crystal's structure and ground state.", "The gap of a halide in r²SCAN is typically 25 to 35% too narrow, by our tests."], "caution": "Some of these results are doubtful; see the notes after them.", "values": {"filled_shells": {"Zn 3d": {"electrons_per_atom": 10.0, "centre_eV": -2.91, "lower_mark_eV": -4.4, "upper_mark_eV": -0.8}, "F 2p": {"electrons_per_atom": 5.8, "centre_eV": -2.42, "lower_mark_eV": -4.3, "upper_mark_eV": -1.1}}, "shares_within_0.3_eV_of_the_valence_band_top_percent": {"F 2p": 59, "Zn 3d": 39, "the rest": 1}, "shares_within_0.3_eV_of_the_conduction_band_bottom_percent": {"F 2p": 5, "Sr 4d": 2, "the rest": 92}, "shares_of_the_highest_filled_state_percent": {"F 2p": 59, "Zn 3d": 40, "the rest": 1}, "shares_of_the_lowest_empty_state_percent": {"F 2p": 4, "Sr 4d": 2, "the rest": 94}}, "structure": {"cell": {"a": 7.609, "b": 5.563, "c": 7.981, "beta": 100.82}, "sites": [["Sr", "4e", 0.1692, 0.2307, 0.406], ["Zn", "4e", 0.3352, 0.7255, 0.1999], ["F", "4e", 0.11, 0.5076, 0.1624], ["F", "4e", 0.1568, 0.5081, 0.6364], ["F", "4e", 0.3285, 0.6637, 0.9452], ["F", "4e", 0.4357, 0.101, 0.789]], "relaxed_in": "r²SCAN", "starting_structure": "a calculated one from the Alexandria database"}, "ground_state": {"method": "r²SCAN", "program": "our DFT code", "energy_above_hull_meV_per_atom": 16, "magnetic_order": "none"}, "notes_on_the_results": {"notes": ["The rest of the states lies in shells that aren't named, such as most elements' outer s, or in no orbital, as between the atoms. At the conduction-band bottom it is so large that the named shells are a poor description. Most metals' empty p shells aren't projected on, so their neighbours' counts and shares take in part of that weight."]}, "run_times": {"this_property": ["Our DFT code, r²SCAN single point with density of states, 2 runs (24 atoms, 80 k-points, 560-point k-mesh for the density of states): 76 to 87 s each on 16 vCPUs (Intel Xeon).", "Of these, the runs added for the analysis of the shells (methods run: r²SCAN) used 23 vCPU-minutes.", "Of these, the runs added for the analysis of the band edges (methods run: r²SCAN) used 20 vCPU-minutes.", "A calculation may also rest on runs that weren't added for it."]}}